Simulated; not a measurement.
{"material": "amorphous Mg₅₀Al₄₀Si₁₀ oxide", "nominal_atomic_percent": {"Al": 17.39, "Mg": 21.74, "O": 56.52, "Si": 4.35}, "how_its_cells_were_made": "The learned potential PET-MAD-S 1.6 cooled 6 melts of about 100 atoms (starting temperature 2800 to 3500 K) at 63 to 78 K/ps, with its pressure corrected to DFT's, to 45% of their starting temperature, and then to 300 K in a few ps. VASP, in r²SCAN+rVV10 without spin, then relaxed each glass's atoms and volume at 0 K. Springs kept the hot anions from pairing. So fast a quench leaves more disorder than a real glass has, and the composition may really crystallise or unmix.", "cell": "Number 5 of 6. One cell's values scatter about the glass's.", "atoms_in_the_cell": {"Al": 16, "Mg": 21, "O": 55, "Si": 5}, "structure": {"method": "A learned potential's quench, last relaxed in r²SCAN+rVV10 by our DFT code.", "cubic_cell_side_angstrom": 10.254, "positions_angstrom": {"Al": [[2.2, 7.51, 0.23], [5.09, 4.5, 1.36], [7.35, 0.63, 4.54], [3.12, 8.86, 6.75], [0.26, 6.99, 2.42], [8.02, 7.15, 8.62], [7.12, 2.62, 2.12], [7.44, 5.9, 1.04], [4.96, 6.91, 9.51], [0.91, 5.65, 5.06], [6.1, 1.67, 9.45], [2.4, 5.89, 7.97], [3.49, 3.04, 8.97], [0.8, 4.65, 0.49], [1.4, 1.09, 7.64], [6.89, 9.4, 9.59]], "Mg": [[9.12, 4.58, 3.27], [5.42, 0.67, 6.85], [8.58, 7.69, 5.26], [3.16, 2.62, 1.81], [1.86, 2.67, 4.95], [4.94, 2.0, 3.96], [8.32, 3.87, 9.23], [0.28, 10.0, 5.13], [0.58, 3.92, 7.62], [0.56, 1.91, 10.06], [0.6, 8.66, 7.86], [5.36, 10.05, 1.93], [3.18, 7.64, 3.35], [8.71, 0.13, 7.38], [9.97, 9.57, 0.13], [6.49, 5.7, 3.76], [3.46, 9.88, 9.54], [5.21, 6.36, 6.55], [0.04, 1.98, 2.48], [9.28, 2.81, 5.41], [5.49, 3.49, 6.58]], "O": [[7.21, 4.56, 2.15], [8.78, 0.96, 5.51], [1.9, 7.23, 1.93], [4.55, 5.56, 2.79], [3.52, 1.03, 4.96], [10.23, 3.72, 9.48], [6.51, 4.96, 7.27], [6.35, 7.82, 8.87], [5.76, 5.82, 0.4], [8.46, 6.54, 7.02], [7.16, 9.24, 1.12], [10.0, 5.46, 1.69], [4.19, 9.78, 7.75], [1.17, 1.18, 3.85], [0.88, 2.33, 6.55], [1.71, 5.93, 9.77], [1.46, 8.93, 9.78], [8.8, 3.82, 7.18], [9.56, 8.87, 6.4], [3.9, 3.69, 0.29], [4.22, 7.96, 5.66], [6.53, 1.04, 3.0], [5.32, 0.29, 10.25], [1.33, 3.16, 1.36], [7.52, 7.02, 2.41], [8.66, 8.72, 9.1], [3.44, 0.69, 2.39], [10.22, 0.65, 8.53], [9.81, 0.91, 1.05], [4.2, 6.12, 8.18], [0.98, 5.6, 6.78], [3.2, 3.42, 3.74], [5.3, 3.0, 2.28], [8.25, 5.83, 9.74], [8.62, 2.68, 3.16], [6.24, 9.74, 5.46], [2.61, 4.07, 7.92], [2.1, 9.1, 4.07], [7.95, 4.9, 4.94], [7.14, 2.69, 0.19], [4.99, 8.61, 3.29], [0.39, 4.04, 4.51], [2.23, 7.61, 7.56], [8.16, 9.23, 3.74], [2.54, 5.96, 4.38], [9.6, 8.32, 1.7], [5.04, 2.44, 8.24], [1.72, 9.97, 6.65], [7.02, 0.53, 8.39], [4.82, 4.85, 5.25], [10.09, 6.74, 4.14], [6.17, 2.04, 5.52], [6.52, 7.18, 5.07], [2.44, 1.56, 9.08], [3.89, 8.0, 0.1]], "Si": [[2.62, 0.34, 3.78], [7.95, 5.06, 6.56], [8.09, 8.56, 2.27], [3.73, 4.91, 4.05], [5.53, 8.46, 4.8]]}}, "density": {"method": "The volume that VASP's r²SCAN+rVV10 gave after the learned potential's quench.", "known_error": "It was 4% from the measured density (root mean square) in 45 oxide glasses and dense films.", "g_per_cm3": 3.02}, "thermal_conductivity": {"method": "Calculated by the harmonic theory of Allen and Feldman, in r²SCAN+rVV10 without spin, by our plane-wave PAW DFT code. That relaxed the cell's atoms again at its volume, to 0.003 eV/Å, and found its force constants by perturbation theory, at 500 eV and Γ. They were interpolated to 4×4×4 wavevectors, with the long-ranged forces of the Born charges. A mode's diffusivity sums its couplings to the others by the heat flux, and we gave that sum's delta function a Gaussian's standard deviation of 1.4 meV, which is four spacings of the lower half of the modes. The modes have Bose–Einstein statistics, and the structure is frozen at every temperature. Anharmonicity, the long free paths of sound waves, any electrons' heat and a film's interfaces are left out.", "known_error": "It usually reads low, and it failed its check on films. For about 55 bulk oxide glasses at room temperature, it gave a median 0.8 of the measured value, and 0.65 to 1.1 for eight in ten. About a quarter of those were measured as diffusivities, which we multiplied by our own heat capacities. For 19 oxide and nitride films the median was 0.8 too, but that range was 0.5 to 1.6, and it predicted the changes between one laboratory's films no better than assuming none. In–Zn and In–Ga–Zn oxides read 0.45 to 0.75, and no oxide of Hf or Zr could be checked. Other temperatures are nearly unchecked, and the cold values can be much lower still, as Si₃N₄'s was at 100 K.", "at_300_k_w_per_m_k": 1.38, "along_x_y_and_z_at_300_k_w_per_m_k": [1.36, 1.41, 1.38], "by_temperature_w_per_m_k": {"100 K": 0.588, "150 K": 0.899, "200 K": 1.12, "250 K": 1.27, "300 K": 1.38, "400 K": 1.52, "500 K": 1.59, "600 K": 1.64}}, "dielectric_response": {"method": "Perturbation theory in r²SCAN+rVV10 by our DFT code, on a shifted 2×2×2 mesh, with the ions' part from the harmonic modes at Γ. One soft mode can dominate that part in a cell.", "known_error": "These weren't themselves checked against measurements. In 356 oxide cells both constants were a median 2% above those of a method in VASP, whose static constant erred by about 25% against measured oxides. That one was 1.6 to 1.8 times too high for five of nine films with much La or Zr, and only 0.4 to 0.6 of the four highest measured constants, those of Nb₂O₅, SrTa₂O₆, LaLuO₃ and a bismuth borate.", "electronic_dielectric_constant": 2.78, "static_dielectric_constant": 9.65, "mean_born_charges_e": {"Al": 2.65, "Mg": 2.0, "O": -1.8, "Si": 2.95}}, "run_times": ["r²SCAN+rVV10 relaxation, perturbation theory with a field and Allen–Feldman sums in our DFT code (97 atoms): 425 s on 16 vCPUs (AMD EPYC)."]}